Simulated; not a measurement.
{"material": "amorphous B₀.₈Ti₀.₂O₁.₆ on 4H-SiC", "family": "amorphous insulators on GaN and silicon carbide", "design": {"channel": "4H-SiC", "host": "B", "guest": "Ti", "share": 0.2, "nitrogen": 0}, "what": "one periodic stack of amorphous B₀.₈Ti₀.₂O₁.₆ and 4H-SiC(0001), with two interfaces", "formula": "Ti9B36C120H24O84Si120", "method": "Quenched from the melt with the learned potential PET-MAD, and partly relaxed in r²SCAN with the channel's inner planes held. The barriers use this stack's line-up, HSE06 edges for the channel, and dielectric-dependent PBE0 edges for the vibrating glass. The channel is two mirrored halves, whose backs are capped with hydrogen and face each other across a gap.", "check_against_measurements": {"summary": "Barriers for holes were compared with 18 photoemission values from three groups, mostly of simple oxides on GaN. A change of insulator within one group's values was 0.63 eV off, against 1.03 eV for predicting no change, but among the metal oxides alone it was hardly better than predicting no change. Barriers for electrons failed the same check (1.6 eV off, no better than no change), and oxynitrides, the interface's own dipole and the other properties are unchecked.", "properties": {"barrier for holes": {"bar": "missed, with an error in a change of 0.63 eV, where 0.5 was allowed and predicting no change gives 1.03", "least_change_taken_as_resolved": "0.65 eV"}}, "failed": {"barrier for electrons": "an error in a change of 1.63 eV, against a bar of 0.50 and 1.60 for predicting no change"}}, "known_limit": "Against 12 measured cases on GaN and SiC, ten of this method's conduction edges were within about 0.8 eV, as often high as low. MgO's was about 3 eV too low, and that of an oxide of Al and Ti 1.5 eV too high. So a change in the barrier for electrons between insulators was no better than predicting none.", "caveats": ["By our own rule, a cell is partly crystallised if its cations' strongest Bragg peak is over half a perfect crystal's. Glassy ones have 0.15 to 0.4 of it, and some lie between.", "The hybrid's gaps of these glasses can miss those of real films by about 2 eV either way. Silica's is 9.9 eV against a measured 8.9 (Afanas'ev and Stesmans, 2000), and MgO's barriers on GaN are 2.3 eV for holes and 0.1 for electrons, against a measured 1.2 and 2.8 (Supardan and colleagues, 2019)."], "quench_ps": 14.1, "partly_crystallised": false, "strongest_bragg_peak_of_the_cations": 0.153, "barriers_ev": {"electrons": 1.112, "holes": 3.137}, "r2scan_gap_at_one_k_point_ev": 2.335, "largest_force_left_ev_angstrom": 0.325, "structure_from_learned_potential": {"lattice_angstrom": [[9.228, 5.328, 0.0], [-9.228, 5.328, 0.0], [0.0, 0.0, 47.219]], "sites_fractional": [["Si", 0.0026, 0.5012, 0.5788], ["Si", 0.1665, 0.8311, 0.5779], ["Si", 0.0004, 0.999, 0.5797], ["Si", 0.1625, 0.3347, 0.5817], ["Si", 0.3288, 0.6711, 0.5803], ["Si", 0.3324, 0.1655, 0.5795], ["Si", 0.5, 0.5037, 0.5818], ["Si", 0.6657, 0.8444, 0.5814], ["Si", 0.4916, 0.002, 0.5798], ["Si", 0.6655, 0.3315, 0.5826], ["Si", 0.8354, 0.6756, 0.5811], ["Si", 0.8369, 0.1685, 0.5792], ["C", 0.1653, 0.6662, 0.5649], ["C", 0.3295, 0.0006, 0.565], ["C", 0.1663, 0.169, 0.5681], ["C", 0.332, 0.5026, 0.5688], ["C", 0.4971, 0.8367, 0.5675], ["C", 0.5012, 0.336, 0.5683], ["C", 0.6661, 0.6729, 0.5686], ["C", 0.8349, 0.0017, 0.5665], ["C", 0.6659, 0.1666, 0.5679], ["C", 0.8314, 0.5028, 0.5693], ["C", 0.0011, 0.8345, 0.5662], ["C", 0.9993, 0.334, 0.5657], ["Si", 0.1666, 0.6663, 0.5261], ["Si", 0.3327, 0.9999, 0.5261], ["Si", 0.1664, 0.1671, 0.5274], ["Si", 0.3329, 0.5004, 0.5278], ["Si", 0.4995, 0.8338, 0.5273], ["Si", 0.5007, 0.3341, 0.5277], ["Si", 0.6664, 0.668, 0.5278], ["Si", 0.8334, 0.0, 0.5268], ["Si", 0.6665, 0.1668, 0.5274], ["Si", 0.8324, 0.5004, 0.5279], ["Si", 0.0, 0.8334, 0.5266], ["Si", 0.0001, 0.3333, 0.5266], ["C", 0.1667, 0.5, 0.5138], ["C", 0.3333, 0.8333, 0.5138], ["C", 0.1667, 1.0, 0.5138], ["C", 0.3333, 0.3333, 0.5138], ["C", 0.5, 0.6667, 0.5138], ["C", 0.5, 0.1667, 0.5138], ["C", 0.6667, 0.5, 0.5138], ["C", 0.8333, 0.8333, 0.5138], ["C", 0.6667, 1.0, 0.5138], ["C", 0.8333, 0.3333, 0.5138], ["C", 0.0, 0.6667, 0.5138], ["C", 0.0, 0.1667, 0.5138], ["Si", 0.1667, 0.5, 0.4737], ["Si", 0.3333, 0.8333, 0.4737], ["Si", 0.1667, 1.0, 0.4737], ["Si", 0.3333, 0.3333, 0.4737], ["Si", 0.5, 0.6667, 0.4737], ["Si", 0.5, 0.1667, 0.4737], ["Si", 0.6667, 0.5, 0.4737], ["Si", 0.8333, 0.8333, 0.4737], ["Si", 0.6667, 1.0, 0.4737], ["Si", 0.8333, 0.3333, 0.4737], ["Si", 0.0, 0.6667, 0.4737], ["Si", 0.0, 0.1667, 0.4737], ["C", 0.1667, 0.6667, 0.4604], ["C", 0.3333, 0.0, 0.4604], ["C", 0.1667, 0.1667, 0.4604], ["C", 0.3333, 0.5, 0.4604], ["C", 0.5, 0.8333, 0.4604], ["C", 0.5, 0.3333, 0.4604], ["C", 0.6667, 0.6667, 0.4604], ["C", 0.8333, 0.0, 0.4604], ["C", 0.6667, 0.1667, 0.4604], ["C", 0.8333, 0.5, 0.4604], ["C", 0.0, 0.8333, 0.4604], ["C", 0.0, 0.3333, 0.4604], ["Si", 0.1667, 0.6667, 0.4204], ["Si", 0.3333, 0.0, 0.4204], ["Si", 0.1667, 0.1667, 0.4204], ["Si", 0.3333, 0.5, 0.4204], ["Si", 0.5, 0.8333, 0.4204], ["Si", 0.5, 0.3333, 0.4204], ["Si", 0.6667, 0.6667, 0.4204], ["Si", 0.8333, 0.0, 0.4204], ["Si", 0.6667, 0.1667, 0.4204], ["Si", 0.8333, 0.5, 0.4204], ["Si", 0.0, 0.8333, 0.4204], ["Si", 0.0, 0.3333, 0.4204], ["C", 1.0, 0.5, 0.4072], ["C", 0.1667, 0.8333, 0.4072], ["C", 0.0, 0.0, 0.4072], ["C", 0.1667, 0.3333, 0.4072], ["C", 0.3333, 0.6667, 0.4072], ["C", 0.3333, 0.1667, 0.4072], ["C", 0.5, 0.5, 0.4072], ["C", 0.6667, 0.8333, 0.4072], ["C", 0.5, 1.0, 0.4072], ["C", 0.6667, 0.3333, 0.4072], ["C", 0.8333, 0.6667, 0.4072], ["C", 0.8333, 0.1667, 0.4072], ["Si", 1.0, 0.5, 0.3671], ["Si", 0.1667, 0.8333, 0.3671], ["Si", 0.0, 0.0, 0.3671], ["Si", 0.1667, 0.3333, 0.3671], ["Si", 0.3333, 0.6667, 0.3671], ["Si", 0.3333, 0.1667, 0.3671], ["Si", 0.5, 0.5, 0.3671], ["Si", 0.6667, 0.8333, 0.3671], ["Si", 0.5, 1.0, 0.3671], ["Si", 0.6667, 0.3333, 0.3671], ["Si", 0.8333, 0.6667, 0.3671], ["Si", 0.8333, 0.1667, 0.3671], ["C", 0.1667, 0.6667, 0.3537], ["C", 0.3333, 0.0, 0.3537], ["C", 0.1667, 0.1667, 0.3537], ["C", 0.3333, 0.5, 0.3537], ["C", 0.5, 0.8333, 0.3537], ["C", 0.5, 0.3333, 0.3537], ["C", 0.6667, 0.6667, 0.3537], ["C", 0.8333, 0.0, 0.3537], ["C", 0.6667, 0.1667, 0.3537], ["C", 0.8333, 0.5, 0.3537], ["C", 0.0, 0.8333, 0.3537], ["C", 0.0, 0.3333, 0.3537], ["H", 0.1667, 0.6667, 0.3311], ["H", 0.3333, 0.0, 0.3311], ["H", 0.1667, 0.1667, 0.3311], ["H", 0.3333, 0.5, 0.3311], ["H", 0.5, 0.8333, 0.3311], ["H", 0.5, 0.3333, 0.3311], ["H", 0.6667, 0.6667, 0.3311], ["H", 0.8333, 0.0, 0.3311], ["H", 0.6667, 0.1667, 0.3311], ["H", 0.8333, 0.5, 0.3311], ["H", 0.0, 0.8333, 0.3311], ["H", 0.0, 0.3333, 0.3311], ["Si", 0.002, 0.5029, 0.0003], ["Si", 0.1624, 0.8358, 0.0009], ["Si", 0.0028, 0.9982, 0.001], ["Si", 0.1693, 0.3335, 0.9996], ["Si", 0.3239, 0.6664, 0.9983], ["Si", 0.3342, 0.1686, 0.0015], ["Si", 0.4991, 0.4997, 0.9997], ["Si", 0.6652, 0.8322, 0.998], ["Si", 0.5055, 0.0058, 0.9992], ["Si", 0.6664, 0.3343, 0.002], ["Si", 0.8286, 0.6629, 0.9998], ["Si", 0.8295, 0.1669, 0.0], ["C", 0.1649, 0.6702, 0.0139], ["C", 0.335, 0.0008, 0.0126], ["C", 0.1666, 0.1671, 0.0141], ["C", 0.3332, 0.5035, 0.0124], ["C", 0.4975, 0.833, 0.0111], ["C", 0.4997, 0.335, 0.0144], ["C", 0.6643, 0.6671, 0.0128], ["C", 0.833, 0.9997, 0.0118], ["C", 0.6667, 0.1682, 0.0146], ["C", 0.8345, 0.5004, 0.0136], ["C", 0.9948, 0.8296, 0.0142], ["C", 0.0003, 0.333, 0.012], ["Si", 0.1665, 0.6675, 0.0535], ["Si", 0.3341, 0.0001, 0.0531], ["Si", 0.1667, 0.167, 0.0537], ["Si", 0.3336, 0.501, 0.0528], ["Si", 0.4992, 0.8328, 0.0523], ["Si", 0.4998, 0.3338, 0.0538], ["Si", 0.6661, 0.667, 0.053], ["Si", 0.833, 0.9996, 0.0527], ["Si", 0.6665, 0.1668, 0.0539], ["Si", 0.834, 0.5004, 0.0535], ["Si", 0.9986, 0.8321, 0.0537], ["Si", 0.0, 0.3331, 0.0529], ["C", 0.1667, 0.5, 0.0665], ["C", 0.3333, 0.8333, 0.0665], ["C", 0.1667, 1.0, 0.0665], ["C", 0.3333, 0.3333, 0.0665], ["C", 0.5, 0.6667, 0.0665], ["C", 0.5, 0.1667, 0.0665], ["C", 0.6667, 0.5, 0.0665], ["C", 0.8333, 0.8333, 0.0665], ["C", 0.6667, 1.0, 0.0665], ["C", 0.8333, 0.3333, 0.0665], ["C", 0.0, 0.6667, 0.0665], ["C", 0.0, 0.1667, 0.0665], ["Si", 0.1667, 0.5, 0.1066], ["Si", 0.3333, 0.8333, 0.1066], ["Si", 0.1667, 1.0, 0.1066], ["Si", 0.3333, 0.3333, 0.1066], ["Si", 0.5, 0.6667, 0.1066], ["Si", 0.5, 0.1667, 0.1066], ["Si", 0.6667, 0.5, 0.1066], ["Si", 0.8333, 0.8333, 0.1066], ["Si", 0.6667, 1.0, 0.1066], ["Si", 0.8333, 0.3333, 0.1066], ["Si", 0.0, 0.6667, 0.1066], ["Si", 0.0, 0.1667, 0.1066], ["C", 0.1667, 0.6667, 0.12], ["C", 0.3333, 0.0, 0.12], ["C", 0.1667, 0.1667, 0.12], ["C", 0.3333, 0.5, 0.12], ["C", 0.5, 0.8333, 0.12], ["C", 0.5, 0.3333, 0.12], ["C", 0.6667, 0.6667, 0.12], ["C", 0.8333, 0.0, 0.12], ["C", 0.6667, 0.1667, 0.12], ["C", 0.8333, 0.5, 0.12], ["C", 0.0, 0.8333, 0.12], ["C", 0.0, 0.3333, 0.12], ["Si", 0.1667, 0.6667, 0.16], ["Si", 0.3333, 0.0, 0.16], ["Si", 0.1667, 0.1667, 0.16], ["Si", 0.3333, 0.5, 0.16], ["Si", 0.5, 0.8333, 0.16], ["Si", 0.5, 0.3333, 0.16], ["Si", 0.6667, 0.6667, 0.16], ["Si", 0.8333, 0.0, 0.16], ["Si", 0.6667, 0.1667, 0.16], ["Si", 0.8333, 0.5, 0.16], ["Si", 0.0, 0.8333, 0.16], ["Si", 0.0, 0.3333, 0.16], ["C", 1.0, 0.5, 0.1732], ["C", 0.1667, 0.8333, 0.1732], ["C", 0.0, 0.0, 0.1732], ["C", 0.1667, 0.3333, 0.1732], ["C", 0.3333, 0.6667, 0.1732], ["C", 0.3333, 0.1667, 0.1732], ["C", 0.5, 0.5, 0.1732], ["C", 0.6667, 0.8333, 0.1732], ["C", 0.5, 1.0, 0.1732], ["C", 0.6667, 0.3333, 0.1732], ["C", 0.8333, 0.6667, 0.1732], ["C", 0.8333, 0.1667, 0.1732], ["Si", 1.0, 0.5, 0.2133], ["Si", 0.1667, 0.8333, 0.2133], ["Si", 0.0, 0.0, 0.2133], ["Si", 0.1667, 0.3333, 0.2133], ["Si", 0.3333, 0.6667, 0.2133], ["Si", 0.3333, 0.1667, 0.2133], ["Si", 0.5, 0.5, 0.2133], ["Si", 0.6667, 0.8333, 0.2133], ["Si", 0.5, 1.0, 0.2133], ["Si", 0.6667, 0.3333, 0.2133], ["Si", 0.8333, 0.6667, 0.2133], ["Si", 0.8333, 0.1667, 0.2133], ["C", 0.1667, 0.6667, 0.2266], ["C", 0.3333, 0.0, 0.2266], ["C", 0.1667, 0.1667, 0.2266], ["C", 0.3333, 0.5, 0.2266], ["C", 0.5, 0.8333, 0.2266], ["C", 0.5, 0.3333, 0.2266], ["C", 0.6667, 0.6667, 0.2266], ["C", 0.8333, 0.0, 0.2266], ["C", 0.6667, 0.1667, 0.2266], ["C", 0.8333, 0.5, 0.2266], ["C", 0.0, 0.8333, 0.2266], ["C", 0.0, 0.3333, 0.2266], ["H", 0.1667, 0.6667, 0.2493], ["H", 0.3333, 0.0, 0.2493], ["H", 0.1667, 0.1667, 0.2493], ["H", 0.3333, 0.5, 0.2493], ["H", 0.5, 0.8333, 0.2493], ["H", 0.5, 0.3333, 0.2493], ["H", 0.6667, 0.6667, 0.2493], ["H", 0.8333, 0.0, 0.2493], ["H", 0.6667, 0.1667, 0.2493], ["H", 0.8333, 0.5, 0.2493], ["H", 0.0, 0.8333, 0.2493], ["H", 0.0, 0.3333, 0.2493], ["O", 0.6284, 0.6311, 0.6574], ["O", 0.0536, 0.6788, 0.8202], ["O", 0.0519, 0.6127, 0.695], ["O", 0.2834, 0.6577, 0.964], ["B", 0.0983, 0.9301, 0.9528], ["O", 0.6548, 0.3093, 0.6172], ["O", 0.2113, 0.2035, 0.9155], ["O", 0.1382, 0.4387, 0.7728], ["O", 0.1307, 0.0773, 0.7246], ["O", 0.005, 0.0343, 0.8911], ["O", 0.7883, 0.4796, 0.9162], ["Ti", 0.1242, 0.7476, 0.7244], ["B", 0.7766, 0.1903, 0.9022], ["O", 0.1265, 0.6474, 0.9247], ["B", 0.8688, 0.3984, 0.7225], ["O", 0.3592, 0.147, 0.7025], ["B", 0.8832, 0.0239, 0.9031], ["Ti", 0.0069, 0.3579, 0.6379], ["O", 0.385, 0.5223, 0.7619], ["B", 0.2292, 0.7313, 0.9051], ["O", 0.1818, 0.26, 0.6911], ["B", 0.091, 0.1644, 0.7105], ["O", 0.0571, 0.7962, 0.7555], ["O", 0.5657, 0.2843, 0.6781], ["B", 0.6912, 0.8673, 0.9357], ["O", 0.9088, 0.1738, 0.6676], ["O", 0.4966, 0.3608, 0.9188], ["O", 0.0232, 0.4983, 0.6126], ["O", 0.5027, 0.9318, 0.8792], ["O", 0.4573, 0.3572, 0.7754], ["O", 0.173, 0.9037, 0.7029], ["O", 0.5043, 0.5074, 0.616], ["O", 0.9859, 0.9746, 0.6143], ["O", 0.5346, 0.22, 0.7484], ["O", 0.8047, 0.6396, 0.9653], ["O", 0.0223, 0.5195, 0.9659], ["O", 0.8453, 0.2865, 0.7047], ["B", 0.1477, 0.6097, 0.9512], ["B", 0.8145, 0.623, 0.8613], ["O", 0.3478, 0.7141, 0.9041], ["O", 0.8216, 0.3153, 0.8874], ["B", 0.9041, 0.2054, 0.6965], ["O", 0.7012, 0.6213, 0.876], ["O", 0.9584, 0.1506, 0.7161], ["B", 0.0968, 0.8784, 0.7795], ["O", 0.862, 0.71, 0.8383], ["O", 0.4234, 0.1545, 0.8872], ["O", 0.4583, 0.0068, 0.6137], ["B", 0.3375, 0.0481, 0.8047], ["Ti", 0.3856, 0.6232, 0.8336], ["O", 0.3136, 0.6913, 0.6147], ["O", 0.1937, 0.3359, 0.9653], ["O", 0.6675, 0.3404, 0.9673], ["O", 0.3213, 0.9906, 0.8316], ["Ti", 0.3672, 0.9817, 0.8691], ["B", 0.672, 0.1187, 0.9516], ["B", 0.4198, 0.8017, 0.7902], ["B", 0.8947, 0.8458, 0.6275], ["B", 0.7164, 0.2766, 0.6401], ["B", 0.2201, 0.0419, 0.7102], ["B", 0.6996, 0.7722, 0.6619], ["O", 0.3775, 0.0637, 0.6563], ["O", 0.9946, 0.8473, 0.8001], ["O", 0.6577, 0.1288, 0.649], ["B", 0.4421, 0.8421, 0.7388], ["O", 0.6766, 0.1501, 0.9237], ["O", 0.8315, 0.9403, 0.9271], ["O", 0.802, 0.1608, 0.9656], ["B", 0.2739, 0.4743, 0.7815], ["O", 0.235, 0.9925, 0.7834], ["O", 0.4867, 0.4415, 0.7269], ["O", 0.5388, 0.0338, 0.9648], ["O", 0.831, 0.1069, 0.8927], ["B", 0.8266, 0.4438, 0.8912], ["B", 0.4866, 0.2455, 0.7732], ["B", 0.1118, 0.0618, 0.9103], ["O", 0.8462, 0.3721, 0.6504], ["O", 0.3874, 0.4392, 0.6605], ["B", 0.4713, 0.2976, 0.8914], ["O", 0.1176, 0.9529, 0.9246], ["Ti", 0.5744, 0.3355, 0.7168], ["O", 0.8698, 0.5372, 0.8688], ["O", 0.5889, 0.8358, 0.9159], ["O", 0.1715, 0.8136, 0.6124], ["O", 0.8473, 0.7124, 0.6156], ["B", 0.1282, 0.6112, 0.6726], ["O", 0.1981, 0.7265, 0.6551], ["O", 0.3346, 0.1765, 0.9667], ["O", 0.1499, 0.8496, 0.9663], ["O", 0.2728, 0.7538, 0.7938], ["O", 0.6452, 0.8559, 0.6746], ["O", 0.6583, 0.8256, 0.9635], ["Ti", 0.7519, 0.0349, 0.6439], ["O", 0.2974, 0.7732, 0.7333], ["B", 0.5021, 0.5238, 0.6447], ["O", 0.3367, 0.1473, 0.6137], ["B", 0.4461, 0.4415, 0.7547], ["O", 0.5412, 0.8849, 0.7167], ["B", 0.5265, 0.7952, 0.6949], ["O", 0.1382, 0.4847, 0.6666], ["O", 0.2206, 0.8314, 0.8882], ["B", 0.4325, 0.163, 0.677], ["Ti", 0.2807, 0.4597, 0.6897], ["O", 0.4764, 0.5976, 0.8637], ["O", 0.8415, 0.863, 0.6533], ["O", 0.5006, 0.4814, 0.9648], ["O", 0.768, 0.4427, 0.7219], ["B", 0.1898, 0.7012, 0.8184], ["B", 0.483, 0.8294, 0.8993], ["O", 0.6714, 0.8854, 0.6151], ["B", 0.2273, 0.7394, 0.6269], ["O", 0.0274, 0.9899, 0.9671], ["B", 0.5579, 0.5365, 0.8697], ["O", 0.301, 0.472, 0.8096], ["O", 0.4952, 0.7777, 0.8109], ["Ti", 0.6757, 0.4784, 0.944], ["O", 0.977, 0.4597, 0.7425], ["O", 0.4959, 0.3871, 0.869], ["O", 0.2434, 0.6637, 0.8414], ["O", 0.4197, 0.6599, 0.6921], ["O", 0.1813, 0.4558, 0.7229], ["O", 0.8565, 0.1743, 0.6142], ["B", 0.101, 0.4478, 0.7453], ["O", 0.4916, 0.8677, 0.7659], ["B", 0.3939, 0.0743, 0.6275], ["B", 0.9714, 0.7443, 0.8195], ["Ti", 0.3263, 0.3086, 0.9445], ["O", 0.1406, 0.3308, 0.6158], ["O", 0.4672, 0.1654, 0.7973]]}, "structure_after_r2scan": {"lattice_angstrom": [[9.228, 5.328, 0.0], [-9.228, 5.328, 0.0], [0.0, 0.0, 47.219]], "sites_fractional": [["Si", 0.002, 0.4992, 0.5792], ["Si", 0.1669, 0.8293, 0.5782], ["Si", 0.0002, 0.997, 0.5793], ["Si", 0.163, 0.3326, 0.5817], ["Si", 0.3295, 0.6687, 0.5802], ["Si", 0.3322, 0.1638, 0.5791], ["Si", 0.5017, 0.5022, 0.5817], ["Si", 0.6657, 0.8404, 0.581], ["Si", 0.493, 0.0004, 0.5793], ["Si", 0.6667, 0.3287, 0.5845], ["Si", 0.836, 0.6727, 0.5807], ["Si", 0.8364, 0.1666, 0.5789], ["C", 0.1651, 0.6642, 0.5651], ["C", 0.3297, 0.9986, 0.565], ["C", 0.1662, 0.1671, 0.5679], ["C", 0.3333, 0.5009, 0.5689], ["C", 0.4975, 0.8346, 0.5675], ["C", 0.5023, 0.3341, 0.5689], ["C", 0.6667, 0.6705, 0.5683], ["C", 0.8346, 0.9999, 0.5665], ["C", 0.6663, 0.1656, 0.5681], ["C", 0.8311, 0.4999, 0.5696], ["C", 0.002, 0.8328, 0.566], ["C", 0.9995, 0.3327, 0.5659], ["Si", 0.1663, 0.666, 0.5262], ["Si", 0.3324, 0.9994, 0.5261], ["Si", 0.1663, 0.1668, 0.5274], ["Si", 0.3331, 0.5, 0.5279], ["Si", 0.4995, 0.8334, 0.5272], ["Si", 0.5013, 0.3338, 0.528], ["Si", 0.6666, 0.6676, 0.5277], ["Si", 0.8334, 0.9997, 0.5268], ["Si", 0.6665, 0.1669, 0.5275], ["Si", 0.8321, 0.4995, 0.5281], ["Si", 0.0005, 0.8331, 0.5266], ["Si", 0.0002, 0.3331, 0.5267], ["C", 0.1667, 0.5, 0.5138], ["C", 0.3333, 0.8333, 0.5138], ["C", 0.1667, 1.0, 0.5138], ["C", 0.3333, 0.3333, 0.5138], ["C", 0.5, 0.6667, 0.5138], ["C", 0.5, 0.1667, 0.5138], ["C", 0.6667, 0.5, 0.5138], ["C", 0.8333, 0.8333, 0.5138], ["C", 0.6667, 1.0, 0.5138], ["C", 0.8333, 0.3333, 0.5138], ["C", 0.0, 0.6667, 0.5138], ["C", 0.0, 0.1667, 0.5138], ["Si", 0.1667, 0.5, 0.4737], ["Si", 0.3333, 0.8333, 0.4737], ["Si", 0.1667, 1.0, 0.4737], ["Si", 0.3333, 0.3333, 0.4737], ["Si", 0.5, 0.6667, 0.4737], ["Si", 0.5, 0.1667, 0.4737], ["Si", 0.6667, 0.5, 0.4737], ["Si", 0.8333, 0.8333, 0.4737], ["Si", 0.6667, 1.0, 0.4737], ["Si", 0.8333, 0.3333, 0.4737], ["Si", 0.0, 0.6667, 0.4737], ["Si", 0.0, 0.1667, 0.4737], ["C", 0.1667, 0.6667, 0.4604], ["C", 0.3333, 0.0, 0.4604], ["C", 0.1667, 0.1667, 0.4604], ["C", 0.3333, 0.5, 0.4604], ["C", 0.5, 0.8333, 0.4604], ["C", 0.5, 0.3333, 0.4604], ["C", 0.6667, 0.6667, 0.4604], ["C", 0.8333, 0.0, 0.4604], ["C", 0.6667, 0.1667, 0.4604], ["C", 0.8333, 0.5, 0.4604], ["C", 0.0, 0.8333, 0.4604], ["C", 0.0, 0.3333, 0.4604], ["Si", 0.1667, 0.6667, 0.4204], ["Si", 0.3333, 0.0, 0.4204], ["Si", 0.1667, 0.1667, 0.4204], ["Si", 0.3333, 0.5, 0.4204], ["Si", 0.5, 0.8333, 0.4204], ["Si", 0.5, 0.3333, 0.4204], ["Si", 0.6667, 0.6667, 0.4204], ["Si", 0.8333, 0.0, 0.4204], ["Si", 0.6667, 0.1667, 0.4204], ["Si", 0.8333, 0.5, 0.4204], ["Si", 0.0, 0.8333, 0.4204], ["Si", 0.0, 0.3333, 0.4204], ["C", 1.0, 0.5, 0.4072], ["C", 0.1667, 0.8333, 0.4072], ["C", 0.0, 0.0, 0.4072], ["C", 0.1667, 0.3333, 0.4072], ["C", 0.3333, 0.6667, 0.4072], ["C", 0.3333, 0.1667, 0.4072], ["C", 0.5, 0.5, 0.4072], ["C", 0.6667, 0.8333, 0.4072], ["C", 0.5, 1.0, 0.4072], ["C", 0.6667, 0.3333, 0.4072], ["C", 0.8333, 0.6667, 0.4072], ["C", 0.8333, 0.1667, 0.4072], ["Si", 1.0, 0.5, 0.3671], ["Si", 0.1667, 0.8333, 0.3671], ["Si", 0.0, 0.0, 0.3671], ["Si", 0.1667, 0.3333, 0.3671], ["Si", 0.3333, 0.6667, 0.3671], ["Si", 0.3333, 0.1667, 0.3671], ["Si", 0.5, 0.5, 0.3671], ["Si", 0.6667, 0.8333, 0.3671], ["Si", 0.5, 1.0, 0.3671], ["Si", 0.6667, 0.3333, 0.3671], ["Si", 0.8333, 0.6667, 0.3671], ["Si", 0.8333, 0.1667, 0.3671], ["C", 0.1667, 0.6667, 0.3537], ["C", 0.3333, 0.0, 0.3537], ["C", 0.1667, 0.1667, 0.3537], ["C", 0.3333, 0.5, 0.3537], ["C", 0.5, 0.8333, 0.3537], ["C", 0.5, 0.3333, 0.3537], ["C", 0.6667, 0.6667, 0.3537], ["C", 0.8333, 0.0, 0.3537], ["C", 0.6667, 0.1667, 0.3537], ["C", 0.8333, 0.5, 0.3537], ["C", 0.0, 0.8333, 0.3537], ["C", 0.0, 0.3333, 0.3537], ["H", 0.1667, 0.6667, 0.3311], ["H", 0.3333, 0.0, 0.3311], ["H", 0.1667, 0.1667, 0.3311], ["H", 0.3333, 0.5, 0.3311], ["H", 0.5, 0.8333, 0.3311], ["H", 0.5, 0.3333, 0.3311], ["H", 0.6667, 0.6667, 0.3311], ["H", 0.8333, 0.0, 0.3311], ["H", 0.6667, 0.1667, 0.3311], ["H", 0.8333, 0.5, 0.3311], ["H", 0.0, 0.8333, 0.3311], ["H", 0.0, 0.3333, 0.3311], ["Si", 0.0034, 0.502, 0.0002], ["Si", 0.163, 0.8335, 0.001], ["Si", 0.0031, 0.9962, 0.0005], ["Si", 0.1696, 0.3317, 0.9994], ["Si", 0.3258, 0.6655, 0.9988], ["Si", 0.334, 0.1663, 0.0014], ["Si", 0.499, 0.4979, 0.9996], ["Si", 0.6657, 0.8306, 0.9986], ["Si", 0.5067, 0.0045, 0.9991], ["Si", 0.6676, 0.3333, 0.002], ["Si", 0.829, 0.6622, 0.0003], ["Si", 0.8308, 0.1666, 0.0002], ["C", 0.1658, 0.6689, 0.014], ["C", 0.3357, 0.9992, 0.0125], ["C", 0.1664, 0.1653, 0.0139], ["C", 0.3335, 0.5017, 0.0123], ["C", 0.4985, 0.8322, 0.0112], ["C", 0.5, 0.3333, 0.0141], ["C", 0.6642, 0.6654, 0.013], ["C", 0.8341, 0.9989, 0.0117], ["C", 0.6673, 0.1674, 0.0146], ["C", 0.8357, 0.4996, 0.0136], ["C", 0.9957, 0.8288, 0.0143], ["C", 0.0013, 0.3323, 0.012], ["Si", 0.1665, 0.6672, 0.0535], ["Si", 0.3342, 0.9998, 0.0531], ["Si", 0.1664, 0.1666, 0.0535], ["Si", 0.3336, 0.5007, 0.0528], ["Si", 0.4993, 0.8327, 0.0524], ["Si", 0.4998, 0.3334, 0.0537], ["Si", 0.6659, 0.6664, 0.0531], ["Si", 0.8335, 0.9995, 0.0527], ["Si", 0.6665, 0.1667, 0.0538], ["Si", 0.8343, 0.5002, 0.0535], ["Si", 0.9986, 0.8318, 0.0537], ["Si", 0.0003, 0.3329, 0.0528], ["C", 0.1667, 0.5, 0.0665], ["C", 0.3333, 0.8333, 0.0665], ["C", 0.1667, 1.0, 0.0665], ["C", 0.3333, 0.3333, 0.0665], ["C", 0.5, 0.6667, 0.0665], ["C", 0.5, 0.1667, 0.0665], ["C", 0.6667, 0.5, 0.0665], ["C", 0.8333, 0.8333, 0.0665], ["C", 0.6667, 1.0, 0.0665], ["C", 0.8333, 0.3333, 0.0665], ["C", 0.0, 0.6667, 0.0665], ["C", 0.0, 0.1667, 0.0665], ["Si", 0.1667, 0.5, 0.1066], ["Si", 0.3333, 0.8333, 0.1066], ["Si", 0.1667, 1.0, 0.1066], ["Si", 0.3333, 0.3333, 0.1066], ["Si", 0.5, 0.6667, 0.1066], ["Si", 0.5, 0.1667, 0.1066], ["Si", 0.6667, 0.5, 0.1066], ["Si", 0.8333, 0.8333, 0.1066], ["Si", 0.6667, 1.0, 0.1066], ["Si", 0.8333, 0.3333, 0.1066], ["Si", 0.0, 0.6667, 0.1066], ["Si", 0.0, 0.1667, 0.1066], ["C", 0.1667, 0.6667, 0.12], ["C", 0.3333, 0.0, 0.12], ["C", 0.1667, 0.1667, 0.12], ["C", 0.3333, 0.5, 0.12], ["C", 0.5, 0.8333, 0.12], ["C", 0.5, 0.3333, 0.12], ["C", 0.6667, 0.6667, 0.12], ["C", 0.8333, 0.0, 0.12], ["C", 0.6667, 0.1667, 0.12], ["C", 0.8333, 0.5, 0.12], ["C", 0.0, 0.8333, 0.12], ["C", 0.0, 0.3333, 0.12], ["Si", 0.1667, 0.6667, 0.16], ["Si", 0.3333, 0.0, 0.16], ["Si", 0.1667, 0.1667, 0.16], ["Si", 0.3333, 0.5, 0.16], ["Si", 0.5, 0.8333, 0.16], ["Si", 0.5, 0.3333, 0.16], ["Si", 0.6667, 0.6667, 0.16], ["Si", 0.8333, 0.0, 0.16], ["Si", 0.6667, 0.1667, 0.16], ["Si", 0.8333, 0.5, 0.16], ["Si", 0.0, 0.8333, 0.16], ["Si", 0.0, 0.3333, 0.16], ["C", 1.0, 0.5, 0.1732], ["C", 0.1667, 0.8333, 0.1732], ["C", 0.0, 0.0, 0.1732], ["C", 0.1667, 0.3333, 0.1732], ["C", 0.3333, 0.6667, 0.1732], ["C", 0.3333, 0.1667, 0.1732], ["C", 0.5, 0.5, 0.1732], ["C", 0.6667, 0.8333, 0.1732], ["C", 0.5, 1.0, 0.1732], ["C", 0.6667, 0.3333, 0.1732], ["C", 0.8333, 0.6667, 0.1732], ["C", 0.8333, 0.1667, 0.1732], ["Si", 1.0, 0.5, 0.2133], ["Si", 0.1667, 0.8333, 0.2133], ["Si", 0.0, 0.0, 0.2133], ["Si", 0.1667, 0.3333, 0.2133], ["Si", 0.3333, 0.6667, 0.2133], ["Si", 0.3333, 0.1667, 0.2133], ["Si", 0.5, 0.5, 0.2133], ["Si", 0.6667, 0.8333, 0.2133], ["Si", 0.5, 1.0, 0.2133], ["Si", 0.6667, 0.3333, 0.2133], ["Si", 0.8333, 0.6667, 0.2133], ["Si", 0.8333, 0.1667, 0.2133], ["C", 0.1667, 0.6667, 0.2266], ["C", 0.3333, 0.0, 0.2266], ["C", 0.1667, 0.1667, 0.2266], ["C", 0.3333, 0.5, 0.2266], ["C", 0.5, 0.8333, 0.2266], ["C", 0.5, 0.3333, 0.2266], ["C", 0.6667, 0.6667, 0.2266], ["C", 0.8333, 0.0, 0.2266], ["C", 0.6667, 0.1667, 0.2266], ["C", 0.8333, 0.5, 0.2266], ["C", 0.0, 0.8333, 0.2266], ["C", 0.0, 0.3333, 0.2266], ["H", 0.1667, 0.6667, 0.2493], ["H", 0.3333, 0.0, 0.2493], ["H", 0.1667, 0.1667, 0.2493], ["H", 0.3333, 0.5, 0.2493], ["H", 0.5, 0.8333, 0.2493], ["H", 0.5, 0.3333, 0.2493], ["H", 0.6667, 0.6667, 0.2493], ["H", 0.8333, 0.0, 0.2493], ["H", 0.6667, 0.1667, 0.2493], ["H", 0.8333, 0.5, 0.2493], ["H", 0.0, 0.8333, 0.2493], ["H", 0.0, 0.3333, 0.2493], ["O", 0.6471, 0.6197, 0.6579], ["O", 0.0676, 0.6466, 0.8234], ["O", 0.1024, 0.6193, 0.6998], ["O", 0.2883, 0.6572, 0.9643], ["B", 0.0961, 0.9199, 0.9525], ["O", 0.6594, 0.3067, 0.6191], ["O", 0.2069, 0.1895, 0.9153], ["O", 0.1751, 0.39, 0.7723], ["O", 0.169, 0.0509, 0.7171], ["O", 0.9925, 0.0201, 0.8926], ["O", 0.7837, 0.4995, 0.9153], ["Ti", 0.1948, 0.7501, 0.7284], ["B", 0.7858, 0.2053, 0.903], ["O", 0.1388, 0.637, 0.9238], ["B", 0.9036, 0.3556, 0.7228], ["O", 0.4176, 0.1728, 0.701], ["B", 0.8842, 0.0368, 0.9041], ["Ti", 0.0032, 0.3511, 0.6375], ["O", 0.4242, 0.482, 0.7634], ["B", 0.2428, 0.7072, 0.9037], ["O", 0.1932, 0.2297, 0.6838], ["B", 0.1156, 0.1298, 0.7035], ["O", 0.1184, 0.7922, 0.7589], ["O", 0.6101, 0.288, 0.6713], ["B", 0.692, 0.8538, 0.9363], ["O", 0.9195, 0.1516, 0.6654], ["O", 0.4948, 0.3404, 0.9201], ["O", 0.0189, 0.494, 0.6133], ["O", 0.5264, 0.9058, 0.8834], ["O", 0.5275, 0.3441, 0.7789], ["O", 0.2952, 0.924, 0.7111], ["O", 0.5123, 0.5122, 0.616], ["O", 0.9861, 0.972, 0.614], ["O", 0.5927, 0.2115, 0.7478], ["O", 0.8039, 0.6396, 0.9658], ["O", 0.0265, 0.5187, 0.9657], ["O", 0.8561, 0.2341, 0.7065], ["B", 0.1537, 0.6054, 0.9513], ["B", 0.8283, 0.6307, 0.8559], ["O", 0.3543, 0.6774, 0.9029], ["O", 0.8224, 0.33, 0.889], ["B", 0.9187, 0.1621, 0.6945], ["O", 0.6935, 0.6147, 0.8609], ["O", 0.9799, 0.102, 0.7111], ["B", 0.1789, 0.8766, 0.7823], ["O", 0.9087, 0.7326, 0.8363], ["O", 0.4331, 0.1273, 0.8909], ["O", 0.4612, 0.0051, 0.6134], ["B", 0.4206, 0.0378, 0.8055], ["Ti", 0.3691, 0.535, 0.8381], ["O", 0.3128, 0.6862, 0.6146], ["O", 0.1933, 0.3309, 0.965], ["O", 0.6707, 0.34, 0.9671], ["O", 0.3958, 0.9833, 0.8325], ["Ti", 0.4029, 0.9665, 0.8713], ["B", 0.6764, 0.1187, 0.9518], ["B", 0.4325, 0.7395, 0.798], ["B", 0.8997, 0.8419, 0.627], ["B", 0.7032, 0.2745, 0.6468], ["B", 0.2893, 0.0468, 0.71], ["B", 0.7142, 0.7615, 0.663], ["O", 0.388, 0.0714, 0.6555], ["O", 0.0933, 0.8656, 0.8047], ["O", 0.6589, 0.1133, 0.6502], ["B", 0.4714, 0.7732, 0.7467], ["O", 0.6821, 0.1514, 0.9239], ["O", 0.8218, 0.9654, 0.9289], ["O", 0.8058, 0.1656, 0.9659], ["B", 0.3076, 0.4226, 0.7819], ["O", 0.3233, 0.9803, 0.7832], ["O", 0.5744, 0.4447, 0.732], ["O", 0.543, 0.031, 0.9647], ["O", 0.8531, 0.1343, 0.8927], ["B", 0.824, 0.4578, 0.8913], ["B", 0.5588, 0.2351, 0.7746], ["B", 0.1048, 0.0482, 0.9106], ["O", 0.8493, 0.3571, 0.6532], ["O", 0.4151, 0.4162, 0.6608], ["B", 0.4939, 0.2729, 0.8947], ["O", 0.1125, 0.9382, 0.9241], ["Ti", 0.6315, 0.3271, 0.7166], ["O", 0.8766, 0.5498, 0.8687], ["O", 0.5942, 0.7725, 0.9157], ["O", 0.173, 0.8106, 0.6129], ["O", 0.8514, 0.709, 0.6151], ["B", 0.1494, 0.6055, 0.674], ["O", 0.196, 0.7149, 0.6552], ["O", 0.3314, 0.1701, 0.9666], ["O", 0.1489, 0.8417, 0.9663], ["O", 0.2906, 0.7112, 0.7996], ["O", 0.6555, 0.8326, 0.6781], ["O", 0.6571, 0.8191, 0.9641], ["Ti", 0.7545, 0.0267, 0.6424], ["O", 0.3268, 0.7095, 0.741], ["B", 0.5228, 0.5151, 0.6447], ["O", 0.3343, 0.1421, 0.6134], ["B", 0.5114, 0.4261, 0.7584], ["O", 0.5695, 0.8136, 0.7249], ["B", 0.541, 0.755, 0.6981], ["O", 0.1459, 0.474, 0.6669], ["O", 0.2436, 0.8091, 0.8856], ["B", 0.4688, 0.1765, 0.6735], ["Ti", 0.2868, 0.4317, 0.6852], ["O", 0.4441, 0.497, 0.8694], ["O", 0.8517, 0.8568, 0.6535], ["O", 0.4991, 0.4773, 0.9645], ["O", 0.8236, 0.4244, 0.7204], ["B", 0.1915, 0.6414, 0.8215], ["B", 0.4948, 0.7872, 0.9002], ["O", 0.672, 0.8744, 0.6152], ["B", 0.2256, 0.7323, 0.6268], ["O", 0.0263, 0.9823, 0.9665], ["B", 0.57, 0.4927, 0.8682], ["O", 0.3256, 0.4051, 0.81], ["O", 0.4903, 0.7042, 0.8204], ["Ti", 0.6731, 0.479, 0.9453], ["O", 0.0114, 0.4043, 0.7422], ["O", 0.5656, 0.3628, 0.8724], ["O", 0.2171, 0.5648, 0.8417], ["O", 0.4211, 0.634, 0.6904], ["O", 0.2173, 0.4069, 0.7222], ["O", 0.8551, 0.1714, 0.6139], ["B", 0.138, 0.3996, 0.7447], ["O", 0.5162, 0.7976, 0.7743], ["B", 0.3963, 0.0728, 0.6263], ["B", 0.0243, 0.7475, 0.8215], ["Ti", 0.3225, 0.2996, 0.9441], ["O", 0.1413, 0.3277, 0.6157], ["O", 0.5508, 0.1545, 0.7979]]}, "definitions": "The barrier for holes is the channel's valence edge less the insulator's, and that for electrons is the insulator's conduction edge less the channel's. By our own rule, the glass's valence edge passes over one filled level for every 20 anions, which in oxides usually puts it 0.2 to 0.7 eV under the highest, and with nitrogen can put it further. Its conduction edge passes over up to as many empty levels that are spread over fewer than ten atoms.", "run_times": ["r²SCAN and HSE06 on the channel's crystal (8 atoms): 8 s on 16 vCPUs (Intel Xeon).", "melt, quench and vibrations of the glass with PET-MAD, 6 runs (130 atoms): 1,421 to 1,975 s each on 4 vCPUs (Intel Xeon).", "r²SCAN relaxation of the glass in the DFT code, 6 runs (130 atoms): 247 to 1,695 s each on 16 vCPUs (AMD EPYC, Intel Xeon).", "levels of the glass in the DFT code, once with HSE06 and twice with dielectric-dependent PBE0, 6 runs (130 atoms): 277 to 676 s each on 16 vCPUs (AMD EPYC).", "melt and quench of the insulator on the channel with PET-MAD, 10 runs (297 atoms): 722 to 1,827 s each on 16 vCPUs (AMD EPYC, Intel Xeon).", "r²SCAN relaxation of the stack in the DFT code, 10 runs (393 atoms): 188 to 822 s each on 16 vCPUs (AMD EPYC, Intel Xeon)."]}